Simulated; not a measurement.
{"formula": "Hg2GeTe4", "space_group": "I-4", "property": "refractive index and optical absorption", "method": {"name": "r²SCAN with spin–orbit coupling, by independent particles, with the shift that would give HSE06's gap without the coupling, and without excitons, local fields or phonons", "program": "dft", "known_error": "In our tests it missed 15 measured gaps of compounds of Tl, Pb or Bi by 0.4 eV on average, mostly too low, and eight refractive indices were 4% too high."}, "notes": ["Each transition is smeared by 0.1 eV, which limits how well an onset is placed.", "The remaining notes are on the crystal's structure and ground state.", "The ground state's two gaps alone don't show whether spin–orbit coupling has inverted the bands.", "With spin–orbit coupling a gap in r²SCAN+rVV10 is usually too narrow, unless the bands are inverted, so it needn't be nearer the real one than the gap without."], "caution": "Some of these results are doubtful; see the notes after them.", "structure": {"cell": {"a": 6.129, "c": 12.134}, "sites": [["Hg", "2a", 0, 0, 0], ["Hg", "2c", 0, 0.5, 0.25], ["Ge", "2b", 0, 0, 0.5], ["Te", "8g", 0.1985, 0.2653, 0.6347]], "relaxed_in": "r²SCAN+rVV10", "starting_structure": "a calculated one, made by putting other elements into a structure from the Materials Project or the Crystallography Open Database and relaxing it with the learned potential PET-OMat"}, "values": {"refractive_index_at_long_wavelengths": 3.62, "electronic_permittivity": 13.1, "refractive_index_at_589_nm": 3.95, "refractive_index_at_589_nm_by_polarisation": {"across c": 3.98, "along c": 3.9}, "birefringence_at_long_wavelengths": 0.096, "birefringence_at_589_nm": 0.079, "abbe_number": null, "onset_of_direct_absorption_at_1_per_μm_eV": 0.55, "onset_above_band_gap_eV": 0.0, "onset_of_direct_absorption_at_10_per_μm_eV": 1.65, "direct_absorption_at_589_nm_per_μm": 26, "efficiency_of_an_ideal_solar_cell_0.5_μm_thick_by_direct_absorption_percent": 15.5}, "ground_state": {"method": "r²SCAN+rVV10", "program": "dft", "energy_above_hull_meV_per_atom": 0, "magnetic_order": "none"}, "notes_on_the_results": {"notes": ["Every transition is moved up by 0.34 eV, which without the coupling would make the least direct gap 0.79 eV, as in HSE06. The coupling narrows r²SCAN's least direct gap by 0.25 eV, to 0.21 eV, which the shift makes 0.55 eV. It narrows r²SCAN's band gap by 0.25 eV, and the same change turns the 0.79 eV in HSE06 into 0.55 eV.", "Some polarisation reaches 1 per μm at 0.55 eV, and at 0.66 eV all of them do, a spread of 0.11 eV. By axis, it is first reached at 0.55 eV across c and 0.66 eV along c. In between, the strongest absorption falls back to 1.2 per μm, at 0.66 eV.", "Up to 8 eV, the mean ε₂, smoothed by 0.1 eV, has a peak of 14 at 2.9 eV.", "Light of 589 nm lies above the direct gap, so the index there is the real part of a complex one, which we haven't tested and which can change fast with the wavelength. The mean index doesn't rise from 656 nm to 486, where it is 4.14 and 3.81, so it has no Abbe number.", "Sunlight (AM1.5G) offers 65.0 mA/cm² above the band gap of 0.55 eV, of which a film 500 nm thick on a mirror, with no reflection at its front, absorbs 59.7. With only the radiative loss of a perfect absorber with that gap, a film's efficiency would be 15.5%. That is as uncertain as the absorption near the edge.", "Without the coupling, by the same functional and shift, absorption would reach 1 per μm at 0.95 eV, which is 0.16 eV above its band gap of 0.79 eV; the spread between polarisations would be 0.18 eV; at 589 nm the absorption would be 33 per μm and the index 4.23; a film's efficiency would be 23.8%.", "The shift exceeds the unshifted direct gap with the coupling, so the strength of the absorption near the edge is uncertain.", "The onsets share the error of HSE06's gap. In our tests on 27 semiconductors to which it gave under 1 eV, HSE06 missed the measured gap by 0.2 eV on average.", "The remaining notes are on the crystal's structure and ground state.", "In r²SCAN+rVV10, a gap as narrow as this crystal's is often half the real one, or less."]}, "run_times": {"this_property": ["r²SCAN single point, 2 runs (7 atoms): 6 s (36 k-points) and 9 s (200 k-points) on 4 vCPUs.", "r²SCAN single point with band energies, 2 runs (7 atoms, 5×5×5 k-mesh): 11 s (bands at 3 k-points) and 26 s (bands at 87 k-points) on 4 vCPUs (Intel Xeon 6975P-C).", "HSE06 single point with band energies (7 atoms, 75 k-points, bands at 3 k-points): 14 s on 16 vCPUs (AMD EPYC 9R45).", "r²SCAN+SOC single point with band energies (7 atoms, 75 k-points, with a search for the band edges over many further k-points): 44 s on 16 vCPUs (Intel Xeon).", "r²SCAN+SOC ground state and band symmetries (7 atoms, 4×4×4 k-mesh): 22 s on 16 vCPUs (Intel Xeon).", "r²SCAN+SOC single point with independent-particle optics (7 atoms, 128 k-points, 3,456-point k-mesh for the optics, 198 bands): 6.9 min on 16 vCPUs (Intel Xeon).", "r²SCAN single point with independent-particle optics (7 atoms, 128 k-points, 3,456-point k-mesh for the optics, 99 bands): 3.1 min on 16 vCPUs (Intel Xeon).", "r²SCAN single point with independent-particle optics (7 atoms, 128 k-points, 99 bands, k·p interpolation between the k-points): 68 s on 4 vCPUs (Intel Xeon).", "Together these used 3.2 vCPU-hours."]}}